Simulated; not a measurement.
{"formula": "YAlO3", "space_group": "Pnma", "property": "point defect", "of": {"defect": "Al on Y's site"}, "method": {"name": "DD-RSH-CAM supercell at one k-point, with the atoms relaxed from where r²SCAN left them after a search in PBEsol, and corrected for its size, with r²SCAN's changes of energy in a larger supercell of 200 atoms", "program": "VASP 6.6.1, with our DFT code for the band gap and the permittivities, and pydefect 0.10.1 for the correction", "known_error": "This sort of defect wasn't checked systematically, but donors' levels deeper than 0.1 eV were 0.4 eV from measured ones on average, and anion vacancies' 0.2 eV; those tests had no larger supercell and no relaxation in the hybrid."}, "notes": ["Charges from +2 to −2 were calculated, in a supercell of 80 atoms whose images lie 10.4 Å apart. There, at one mean-value k-point, away from Γ, VASP relaxed 37 defect structures with PBEsol, and then, with r²SCAN, the best at each charge that the defect held. A relaxation stops, often at its first step in the second functional, once it is predicted to gain under 4 meV more in the first or 8 meV in the second, and that gain is counted. One that runs out of steps may have up to 50 meV left. The size correction (after Kumagai and Oba) uses a static permittivity of 16.2 to 17.6 by axis.", "An electron that might trap itself beside it wasn't sought. This Al has its usual valence at a charge of 0, so at −2 the last electrons may be trapped on the host's atoms beside it. This Al has no valence electron left to give once the defect's charge is 0, so at +2 the further holes are on the host's atoms. Only the nearest neighbours are listed, so longer bonds may be left out.", "The remaining notes are on the crystal's structure and ground state.", "The gap in r²SCAN is typically 20 to 30% too narrow, by our tests."], "caution": "Some of these results are doubtful; see the notes after them.", "structure": {"cell": {"a": 5.326, "b": 7.378, "c": 5.18}, "sites": [["Y", "4c", 0.0528, 0.25, 0.4879], ["Al", "4a", 0, 0, 0], ["O", "4c", 0.4783, 0.25, 0.584], ["O", "8d", 0.2066, 0.5443, 0.7063]], "relaxed_in": "r²SCAN", "starting_structure": "a calculated one from the Materials Project"}, "values": {"host_band_gap_eV": 8.94, "stable_charges": [2, 1, 0, -2], "transition_levels": [{"charges": "+2/+1", "above_valence_band_eV": 1.74, "below_conduction_band_eV": 7.2}, {"charges": "+1/0", "above_valence_band_eV": 1.86, "below_conduction_band_eV": 7.08}, {"charges": "0/-2", "above_valence_band_eV": 7.05, "below_conduction_band_eV": 1.89}]}, "ground_state": {"method": "r²SCAN", "program": "our DFT code", "energy_above_hull_meV_per_atom": 0, "magnetic_order": "none"}, "notes_on_the_results": {"notes": ["VASP then relaxed the perfect cell and six of the defect's structures in DD-RSH-CAM, on the same lattice. The perfect cell's atoms moved by up to 0.02 Å, which gained 0.07 eV, and the defect's structures were given the same moves beforehand. The valence-band top is the perfect cell's highest level, moved by r²SCAN's step from its k-point to the true top. The gap of 8.94 eV is DD-RSH-CAM's by our DFT code on r²SCAN's structure, plus the 0.09 eV by which relaxing widened it at the cell's k-point. DD-RSH-CAM's share of exact exchange falls from 100% at short range to 26% at long range, which is the inverse of the crystal's electronic permittivity, and is half way between at 0.3 Å.", "With r²SCAN, VASP also relaxed the states that are stable or nearly so in a larger supercell, of 200 atoms whose images lie 13.8 Å apart, and corrected them likewise. That changed their energies by −0.20 eV at +2, +0.02 eV at +1, +0.03 eV at 0, −0.01 eV at −1 and −0.02 eV at −2. DD-RSH-CAM wasn't run in that cell, and its energies at those charges are given the same changes.", "As the Fermi level rises through the gap, the defect's charge goes from +2 to +1, then 0, then −2. (+2/+1) lies 1.74 eV above the valence-band top and 7.20 eV below the conduction-band bottom. (+1/0) lies 1.86 eV above the valence-band top and 7.08 eV below the conduction-band bottom. (0/−2) lies 7.05 eV above the valence-band top and 1.89 eV below the conduction-band bottom. It takes more than one electron at once (negative U), and there the charge −1 lies 0.14 eV higher.", "Counting from the valence-band top, the study from r²SCAN's energies, in HSE06's gap of 7.4 eV, has (+2/+1) unsettled at 0.47 eV; (+1/0) at 1.18 eV; (0/−1) at 6.16 eV; (−1/−2) at 6.30 eV. That puts (+1/0) 6.18 eV, (0/−1) 1.20 eV and (−1/−2) 1.06 eV below HSE06's conduction-band bottom. That study's energy at a charge of +1 isn't plain r²SCAN's, whose self-interaction tends to spread a carrier. The trapped hole's energy is taken from its orbital, as calculated in the same structure without that carrier.", "At a charge of 0, it has 4 O at 1.79 to 1.86 Å, where Y had 8 O at 2.25 to 2.59 Å (of which 5 O are now 3.15 to 3.46 Å away), and lies 1.1 Å off the site. At a charge of +1, with one unpaired electron and 82% of the atoms' spin on one O, it has 4 O at 1.79 to 1.85 Å, where Y had 8 O at 2.25 to 2.59 Å (of which 5 O are now 3.16 to 3.46 Å away), and lies 1.1 Å off the site. At a charge of −2, it has 2 O at 1.94 Å, where Y had 8 O at 2.25 to 2.59 Å (of which 6 O are now 2.80 to 3.09 Å away), and lies 0.5 Å off the site. At a charge of +2, it has 6 O at 1.89 to 2.25 Å, where Y had 8 O at 2.25 to 2.59 Å (of which 2 O are now 2.77 to 3.11 Å away), and lies 0.6 Å off the site, and one O atom has moved 1.3 Å towards the defect's site, and two O have formed a bond of 1.46 Å.", "The defect's own relaxation in DD-RSH-CAM gained 0.09 eV at +2, 0.06 eV at +1, 0.04 eV at 0, 0.04 eV at −1 and 0.03 eV at −2. With self-interaction taken out, the study in r²SCAN traps a hole 1.18 eV from the valence-band top, at a charge of +1. Methods can differ by half an eV or more on such a carrier, even on one structure.", "The following capture's numbers are only for information, and aren't settled, since one of its two states isn't counted as stable. At a charge of −2 the defect can capture a hole from the valence-band top, which frees 6.91 eV. The atoms then move, by 4.0 amu^½ Å in mass-weighted distance, and give 1.50 eV to phonons, so the emission peaks at 5.41 eV. Of that relaxation, 0.40 eV is the correction for the cell's size, mostly for the ions' polarisation beyond it. The motion and its forces are only those within the cell. By the forces that set off that motion, the phonons' mean energy is 59 meV, and so the Huang–Rhys factor is 25. That makes the band 0.70 eV wide at half its height in the cold, and 0.78 eV at 300 K. The two states' parabolas cross 4.9 eV up, which is the classical barrier to capture without light. Any error in DD-RSH-CAM's gap passes into these energies. This capture is at the level (−1/−2), 6.91 eV above the valence-band top and 2.03 eV below the conduction-band bottom. That isn't among the levels above, since the state at a charge of −1 misses being stable by 0.14 eV where it comes nearest. In that state, with one unpaired electron and 49% of the atoms' spin on one Al, it has 3 O at 1.90 to 1.92 Å, where Y had 8 O at 2.25 to 2.59 Å (of which 5 O are now 2.90 to 3.09 Å away), and lies 0.6 Å off the site.", "The charge +1 is stable by only 0.06 eV, which is within this method's error, so it may not be stable at all. In the study in r²SCAN, the last hole at a charge of +2 is bound hardly more deeply, if at all, than one that traps itself in the perfect crystal, which gains 0.49 eV with its self-interaction avoided. So it may belong or pass to the host, and that charge may not be stable. In our tests on nine oxides of Zn, Cd or main-group metals, DD-RSH-CAM's gap was always wider than the measured one, by 0.7 eV on average. So this gap may be too wide, and levels may lie nearer one edge or both than is given."]}, "run_times": {"this_property": ["Our DFT code, r²SCAN DFPT permittivity and Born charges with their ground state (20 atoms, 54 k-points, further k-points of its own for the field's response): 7 s on 16 vCPUs (AMD EPYC).", "Our DFT code, RPA@r²SCAN dielectric matrix at one q-point with its ground state (20 atoms, 4 k-points, 849 empty bands, 150 eV screening cutoff): 30 s on 16 vCPUs (Intel Xeon).", "Our DFT code, DD-RSH-CAM single point (20 atoms, 24 k-points): 16 s on 16 vCPUs (AMD EPYC).", "Our DFT code, DD-RSH-CAM's screened stand-in single point with band energies (20 atoms, 24 k-points, bands at 6 k-points): 65 s on 16 vCPUs (AMD EPYC).", "Our DFT code, r²SCAN single point (20 atoms, 54 k-points): 7 s on 4 vCPUs (Intel Xeon 6975P-C).", "Our DFT code, HSE06 single point with band energies (20 atoms, 24 k-points, bands at 6 k-points): 25 s on 16 vCPUs (Intel Xeon 6975P-C).", "Our DFT code, r²SCAN single point with band energies (20 atoms, 96 k-points, bands at 4 k-points): 18 s on 4 vCPUs (Intel Xeon Platinum 8488C).", "Our DFT code, r²SCAN DFPT Γ-point phonons, permittivity and Born charges with their ground state (20 atoms, 54 k-points, further k-points of its own for the field's response): 4 s on one H100 GPU.", "pydefect, finite-size charge corrections, 63 runs: 2 to 4 s each on 4 vCPUs, summing to 2.6 min.", "Its runs, timed or not, include those on the perfect crystal, and the semilocal search for the defect's structures."]}}